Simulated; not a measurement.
{"formula": "Ba2SiSe4", "space_group": "P2_1/m", "property": "point defect", "of": {"defect": "Al on Si's site"}, "method": {"name": "HSE06 supercell at one k-point, with the atoms held where r²SCAN+rVV10 left them after a search in PBEsol, and corrected for its size", "program": "VASP 6.6.1, with our DFT code for the band gap and the permittivities, and pydefect 0.10.1 for the correction", "known_error": "Only two deep acceptors' levels were checked, which were 0.06 and 0.13 eV deeper than measured; it binds localised holes less deeply than our study in r²SCAN, by up to 2 eV in the widest gaps."}, "notes": ["Charges from +1 to −1 were calculated, in a supercell of 56 atoms whose images lie 11.8 Å apart. There, at one mean-value k-point, away from Γ, VASP relaxed nine defect structures with PBEsol, and then, with r²SCAN+rVV10, the best at each charge that the defect held. A relaxation stops, often at its first step in the second functional, once it is predicted to gain under 4 meV more in the first or 8 meV in the second, and that gain is counted. One that runs out of steps may have up to 50 meV left. The size correction (after Kumagai and Oba) uses a static permittivity of 10.3 to 18.2 by axis.", "This Al has no valence electron left to give once the defect's charge is −1, so at +1 the further holes are on the host's atoms. Only the nearest neighbours are listed, so longer bonds may be left out.", "The remaining notes are on the crystal's structure and ground state.", "The gap in r²SCAN+rVV10 is typically 20 to 30% too narrow, by our tests."], "caution": "Some of these results are doubtful; see the notes after them.", "structure": {"cell": {"a": 6.878, "b": 7.03, "c": 9.194, "beta": 109.24}, "sites": [["Ba", "2e", 0.2088, 0.25, 0.0415], ["Ba", "2e", 0.2956, 0.25, 0.5813], ["Si", "2e", 0.8007, 0.25, 0.2148], ["Se", "2e", 0.589, 0.25, 0.3595], ["Se", "2e", 0.6444, 0.25, 0.9534], ["Se", "4f", 0.0112, 0.5052, 0.277]], "relaxed_in": "r²SCAN+rVV10", "starting_structure": "a calculated one from the Materials Project"}, "values": {"host_band_gap_eV": 3.25, "stable_charges": [1, 0, -1], "further_charges_may_be_stable": true, "transition_levels": [{"charges": "+1/0", "above_valence_band_eV": 0.38, "below_conduction_band_eV": 2.87}, {"charges": "0/-1", "above_valence_band_eV": 0.61, "below_conduction_band_eV": 2.64}]}, "ground_state": {"method": "r²SCAN+rVV10", "program": "our DFT code", "energy_above_hull_meV_per_atom": 0, "magnetic_order": "none"}, "notes_on_the_results": {"notes": ["VASP then ran HSE06 on four of the defect's structures and on the perfect cell, with the atoms held. Those are the states that were stable in r²SCAN or might become so, and the hybrid hasn't tested any other charge. The valence-band top is the perfect cell's highest level, moved by r²SCAN's step from its k-point to the true top, and the gap of 3.2 eV is HSE06's by our DFT code.", "As the Fermi level rises through the gap, the defect's charge goes from +1 to 0, then −1. (+1/0) lies 0.38 eV above the valence-band top and 2.87 eV below the conduction-band bottom. (0/−1) lies 0.61 eV above the valence-band top and 2.64 eV below the conduction-band bottom.", "Counting from the valence-band top, the study from r²SCAN+rVV10's energies, in the same gap, has (0/−1) at 0.96 eV. That study's energy at a charge of 0 isn't plain r²SCAN's, whose self-interaction tends to spread a carrier. The trapped hole's energy is taken from its orbital, as calculated in the same structure without that carrier.", "At a charge of −1, it has 4 Se at 2.36 to 2.40 Å, where Si had 4 Se at 2.26 to 2.29 Å. At a charge of 0, with one unpaired electron and 69% of the atoms' spin on two Se, it has 4 Se at 2.33 to 2.40 Å, where Si had 4 Se at 2.26 to 2.29 Å. At a charge of +1, it has 4 Se at 2.27 to 2.43 Å, where Si had 4 Se at 2.26 to 2.29 Å, and lies 0.4 Å off the site, and two Se have formed a bond of 2.52 Å.", "With self-interaction taken out, the study in r²SCAN traps a hole 0.96 eV from the valence-band top, at a charge of 0. Methods can differ by half an eV or more on such a carrier, even on one structure.", "No starting structure put a second hole into the first one's distortion, so a state with two may lie lower than any here, which would deepen its level or add one.", "The charge 0 is stable by only 0.11 eV, which is within this method's error, so it may not be stable at all. In the study in r²SCAN, the last hole at a charge of +1 is bound hardly more deeply, if at all, than one that traps itself in the perfect crystal, which gains 0.23 eV with its self-interaction avoided. So it may belong or pass to the host, and that charge may not be stable. HSE06 often makes so wide a gap too narrow, by a few tenths of an eV or, in the widest, by over 2 eV, so levels may lie further from one edge or both than is given, and one just inside the true gap may be missed.", "The remaining notes are on the crystal's structure and ground state.", "Learned potentials relaxed some other structures of this formula and put them higher, and DFT didn't calculate them, so one may still be lower."]}, "run_times": {"this_property": ["Our DFT code, r²SCAN single point, 2 runs (14 atoms): 5 s (24 k-points) and 21 s (96 k-points) on 4 vCPUs.", "Our DFT code, r²SCAN single point with band energies, 4 runs (14 atoms): from 14 s (24 k-points, bands at 11 k-points) to 31 s (24 k-points, bands at 75 k-points) on 4 vCPUs, summing to 90 s.", "Our DFT code, HSE06 single point with band energies (14 atoms, 24 k-points, bands at 1 k-point): 2.8 min on 16 vCPUs (AMD EPYC).", "Our DFT code, r²SCAN DFPT Γ-point phonons, permittivity and Born charges with their ground state (14 atoms, 36 k-points, 96-point k-mesh for the density and further k-points of its own for the field's response): 2.9 min on 16 vCPUs (AMD EPYC).", "pydefect, finite-size charge corrections, 16 runs: 2 to 3 s each on 4 vCPUs (AMD EPYC), summing to 40 s.", "Its runs, timed or not, include those on the perfect crystal, and the semilocal search for the defect's structures."]}}